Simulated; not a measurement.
{"formula": "K2BiCu3F12", "space_group": "C2/m", "property": "magnetic ground state among collinear orders", "method": {"name": "r²SCAN+U (U = 3 eV on Cu)", "program": "dft", "known_error": "It can choose the wrong order, or give one to a crystal that really has none, and on three antiferromagnets of divalent Cu in our tests, r²SCAN with a U made the strongest coupling 1.3 to 1.9 times the measured one. Its competing phases and elements may have used any of our builds. Put on one zero, their energies agreed within 0.13 meV per atom in nine of ten, but about one magnetic run in fifty ended in another state."}, "notes": ["The moments are spins alone, and a site's is that within a sphere whose radius is about 0.4 of its atom's shortest bond.", "A label such as Cu1 counts that element's sites, in the structure's order.", "The values with spin–orbit coupling rest on a further run, with no atom moved and the spins started along c. All the others leave it out.", "In our tests on five chlorides and bromides, the gap in r²SCAN with a U was up to 1.5 eV too narrow. We have tested no fluoride, whose gap may be several eV too narrow.", "Where Cu is beyond divalent, the gap and the moments can be false: r²SCAN with a U gave both to LaCuO₃, whose films are paramagnetic metals (Wang et al., arXiv:2504.07369, 2025).", "With a U, an order of the d orbitals can distort a crystal far more than it really does."], "caution": "Some of these results are doubtful; see the notes after them.", "structure": {"cell": {"a": 13.534, "b": 6.487, "c": 6.722, "beta": 118.98}, "sites": [["K", "4i", 0.3309, 0, 0.1089], ["Bi", "2a", 0, 0, 0], ["Cu", "2c", 0, 0, 0.5], ["Cu", "4f", 0.25, 0.25, 0.5], ["F", "4i", 0.1562, 0, 0.5962], ["F", "4i", 0.3279, 0, 0.5061], ["F", "8j", 0.0214, 0.1971, 0.7234], ["F", "8j", 0.1599, 0.2147, 0.1757]], "relaxed_in": "r²SCAN+U (U = 3 eV on Cu)", "starting_structure": "a calculated one from the Alexandria database"}, "values": {"magnetic_order": "antiferromagnetic", "kind_of_order_is_decided_in_this_method": true, "net_moment_μB_per_formula_unit": 0.0, "site_moments_μB": {"Cu1": [1.21, -1.21], "Cu2": [0.81, -0.81], "F3": [0.12, -0.12], "F2": [0.1, -0.1], "F4": [0.04, -0.04], "F1": [0.13, -0.13]}, "with_spin_orbit": {"sizes_of_spin_moments_μB": {"Cu": {"from": 0.81, "to": 1.21}}}, "without_it_on_the_same_k_points": {"sizes_of_spin_moments_μB": {"Cu": {"from": 0.81, "to": 1.21}}}, "list_of_orders": [{"order": "the ground state's order (spins opposed in none of the Cu2–Cu2 pairs at 3.24 Å, all of the Cu1–Cu2 pairs at 6.10 Å and all of the Cu1–Cu1 pairs at 6.72 Å)", "energy_meV_per_magnetic_atom": -1.5}, {"order": "parallel spins", "energy_meV_per_magnetic_atom": 0}, {"order": "spins opposed in half of the Cu2–Cu2 pairs at 3.24 Å, 3/4 of the Cu1–Cu2 pairs at 6.10 Å and all of the Cu1–Cu1 pairs at 6.72 Å", "energy_meV_per_magnetic_atom": 0.2}, {"order": "spins opposed in all of the Cu2–Cu2 pairs at 3.24 Å, half of the Cu1–Cu2 pairs at 6.10 Å and none of the Cu1–Cu1 pairs at 6.72 Å", "energy_meV_per_magnetic_atom": 1.9}]}, "ground_state": {"method": "r²SCAN+U", "program": "dft", "energy_above_hull_meV_per_atom": 32}, "notes_on_the_results": {"notes": ["By their coarse meshes of k-points, the list's energies can be several meV off.", "The crystal's relaxation began in space group R-3m with 18 atoms in the primitive cell, and didn't keep that symmetry.", "Spins are parallel out to 5.93 Å, and opposed in all of the Cu1–Cu2 pairs at 6.10 Å and in none of the Cu1–Cu1 pairs at 6.49 Å. The spins form alternating (001) layers, 5.9 Å apart.", "This is the lowest state found from 19 collinear starts. The list's distances and energies, per Cu, are from rougher runs with fewer k-points, on the structure relaxed from parallel spins. With the full k-points, and relaxed only where that promised a gain, this state lies 1.5 meV per Cu below parallel spins. Relaxing this order promised next to no gain, so its structure is the one to which the parallel start relaxed. The list leaves out further states, from +1.0 up.", "The electrons with a U may settle in several states, and this is the lowest that a search found in this cell. The orbitals with a U have less symmetry than the starting structure, and the atoms were free to follow. A run that starts from free atoms' orbitals, with high parallel spins, ends instead in a metal. That lies 23 meV per atom above the lowest state that a search of the orbitals finds, with both on a starting guess that a learned potential had relaxed and DFT hadn't."]}}